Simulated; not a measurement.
{"formula": "Ti3SnC2", "space_group": "P6_3/mmc", "property": "band gap", "method": {"name": "HSE06, without phonons or spin–orbit coupling", "program": "dft", "known_error": "In our tests HSE06 closed several narrow gaps, of up to 0.3 eV, and an optical one of 0.75 eV. A zero can also be false where the real crystal has a lower symmetry."}, "values": {"band_gap_eV": 0.0, "band_gap_with_spin_orbit_eV": null}, "structure": {"cell": {"a": 3.138, "c": 18.67}, "sites": [["Ti", "2a", 0, 0, 0], ["Ti", "4f", "1/3", "2/3", 0.1245], ["Sn", "2b", 0, 0, 0.25], ["C", "4f", "1/3", "2/3", 0.5685]], "relaxed_in": "r²SCAN", "starting_structure": "a calculated one from the Materials Project"}, "ground_state": {"method": "r²SCAN", "program": "dft", "energy_above_hull_meV_per_atom": 0, "band_gap_eV": 0.0, "band_gap_with_spin_orbit_eV": 0.0, "magnetic_order": "none"}, "notes_on_the_results": {"notes": ["HSE06 with spin–orbit coupling wasn't run, since so plain a metal would have no gap with it either."]}, "run_times": {"this_property": ["HSE06 single point with band energies (12 atoms, 162 k-points, bands at 6 k-points): 29 s on 16 vCPUs (AMD EPYC)."]}}